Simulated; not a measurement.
{"property": "capture of carriers at a defect's level", "host": "β-Si₃N₄", "formula": "Si3N4", "space_group": "P6_3/m", "defect": "B on a site of Si next to Hf on a site of Si", "symbol": "B_Si–Hf_Si", "level": "(-1/-2)", "series": ["Capture at the levels of B_Si–Hf_Si in β-Si₃N₄", "Capture at the (-1/-2) level of B_Si in β-Si₃N₄, alone and with a neighbouring defect", "Capture at the (-1/-2) level of Hf_Si in β-Si₃N₄, alone and with a neighbouring defect"], "method": "Every value is calculated by DFT, and not measured, in our plane-wave PAW DFT code. Each is under its method's name: the screened hybrid HSE06; DD-r²SCAN, which is r²SCAN with a share of 1/ε∞ = 0.248 of unscreened exact exchange; the middle-range hybrid HISS; or plain r²SCAN, whose gap is too narrow. The cell has 168 sites, on r²SCAN's lattice, with one mean-value k-point and smooth cutoffs centred on 480 eV (HSE06 and HISS) and 510 eV (DD-r²SCAN and r²SCAN). Each charge's start came from a search of many sites, shapes and spins in r²SCAN and HSE06, on an earlier build. HSE06 relaxed those starts. To find two states that a downhill path joins, one charge's structure is then given the other charge and relaxed. Each method relaxed both states at those spins, and followed each along the line through the minima, with closed shells kept unpolarised. Lower electronic states were searched for at both minima's structures, and not at the other points. The points take a looser SCF tolerance than the default, which moved a test's energy by under 0.2 meV. Where the carrier leaves its orbital on the defect, the difference of the two curves is extended as a straight line. Levels have Kumagai and Oba's correction (Phys. Rev. B 89, 195205), and count from that method's own band edges. The ions beyond the cell are added, as a second vibration that a point charge displaces, to the relaxation energies, Huang–Rhys factors, light, barriers and cross-sections. Cross-sections follow Alkauskas, Yan and Van de Walle (Phys. Rev. B 90, 075202), on each method's anharmonic curves. All take HSE06's electron–phonon coupling with the bands within 26 meV of the edge, uncorrected for the cell's charge, and a point charge's Sommerfeld factor at HSE06's harmonic mean mass. That analysis is by our own code. There is no spin–orbit coupling, dispersion term, vibrational entropy or narrowing of the gap by vibrations.", "lab_check": {"result": "This kind missed most of the marks that were set before it was compared with measurements. Only its levels passed. The figures are HSE06's, mostly for Si, Ge and GaN, and no gate oxide or silicon nitride was checked.", "levels": "Passed in HSE06 and DD-r²SCAN, and missed in the other two. 55 of 57 were found, and missed by 0.13 eV on average (10% of the gap), and by up to 0.67. DD-r²SCAN's missed by 0.13, HISS's by 0.18 and r²SCAN's by 0.28. Differences within a host missed by 0.14 eV, which is 90% of their mean size, though those over 0.2 eV had the right sign in 93% of pairs. The only three in oxides (Ga₂O₃ and ZnO) were all about 0.4 eV too shallow (34 to 71% of their depth). HSE06's gaps of GaN and AlN are 8% too narrow, and the other hybrids' 5 to 16% too wide. Oxides' gaps may be further off.", "relaxation_energies": "Missed. 20 were too large by 0.17 eV on average (53% of the measured mean), as an offset and not a factor, and the other hybrids' were larger still. In GaN about 0.07 eV of that comes from how the measured ones are defined. Changes within a host were good to 28%, and those over 0.1 eV had the right sign in 96% of pairs. Ten phonon energies were 37% too low, largely as they leave out the ions beyond the cell.", "light": "Missed. All 16 energies were too low, by 0.45 eV on average (17%; DD-r²SCAN's missed by 12% and HISS's by 11%) and by up to 1.3 in ZnO, though changes over 0.2 eV within a host all had the right sign. Ten widths in GaN were within 11% on average, but their order was unreliable.", "cross_sections": "Missed badly. 30 of 44 got a value. The 16 that release under three times their relaxation energy were off by a median factor of 10, and by up to 10⁵. The other 14 were off by a median factor of about 6,000, and by up to 10¹⁰ or more, nearly all too low, as were all 7 at attractive centres.", "barriers": "Missed. The cross-sections' own had a value for only 11, which missed by 0.02 eV on average, or as much as their size. Of the 16 classical barriers on the curves, 8 were under 0.1 eV, and the rest were 0.12 to 2.3 eV. So a high barrier or a small cross-section here doesn't show that the real capture is slow."}, "known_error": "A random sample, of 69 levels of 25 defects, was repeated in HSE06 in a cell about twice as large, at one k-point. In gaps over 2 eV the levels moved by 0.3% of the gap on average, the relaxation energies by 1.5% of their mean and the barriers by 5% of theirs. In narrower gaps those were 1.3%, 7% and 27%, the last mostly in a few cases. Cross-sections typically moved under twofold, but at worst by over 10⁵ (in Ge). By the later, fuller set of those repeats, about one in nine distances between the minima, and one in seven Huang–Rhys factors, moved by 10% or more. Searching 26 crossings in all coordinates changed their barriers by about 20% of their mean, and lowered 5 by over 0.1 eV. In a small cell, VASP's HSE06 repeated 172 sums of the two relaxation energies to 0.3% of their mean in the wider gaps, and to 0.5% in the narrower. In one more it ended in another electronic state, and was 55% higher. A barrier that rests on an extended curve is rough. Searching 61 defects again, with three times the random moves, found a lower state at 7 of their 183 stable charges (4%).", "definitions": "Q is the mass-weighted distance along the straight line from the higher charge's minimum (x = 0) to the lower's (x = 1). A charge's relaxation energy is its energy at the other's structure above its own minimum. Its phonon energy is from the cell's curvature along Q about that minimum, and its Huang–Rhys factor counts the phonons in its relaxation. A barrier on the curves is the least classical energy at which the two states meet, with the carrier at its band's edge. Tunnelling or a crossing off the line can make a real activation energy far lower, and a repulsive centre's field adds to it. Marcus's is (released − λ)²/4λ, for the mean relaxation energy λ, where the two are within twofold. A capture is inverted if it releases more than the final charge's relaxation energy. Light's energies are vertical ones, between the level and that band's edge. They're given where they lie in the gap and both charges keep the carrier on the defect, and don't show that it glows. A width is at half height, for a Gaussian. It takes one vibration along the line for all those in the cell, and so is narrower than they would give wherever soft and stiff ones both take part. A cross-section is for direct capture by many phonons alone, into one final structure, and is the coefficient over √(3kT/m), with the density-of-states mass. It leaves out capture through excited or hydrogen-like states, other vibrations, Auger capture and light, so a real one can be far larger. The carrier is taken to be in its band, though many oxides trap holes by themselves. A host's atom between the sites, with an empty site beside it, has sometimes just swung aside by about 1 Å, with its bonds whole. A small v is a vacancy.", "notes_with_values_in_HSE06_unless_they_name_another_method": ["Some of these results are doubtful; see the notes after them."], "band_gap_eV": {"HSE06": 5.77, "DD-r²SCAN": 6.95, "HISS": 6.62, "r²SCAN": 4.99}, "level_above_valence_band_eV": {"HSE06": 5.15, "DD-r²SCAN": 5.71, "HISS": 5.75, "r²SCAN": 4.49}, "distance_between_the_minima_u½Å": {"HSE06": 2.21, "DD-r²SCAN": 2.28, "HISS": 2.23, "r²SCAN": 2.25}, "longest_move_of_an_atom_Å": {"HSE06": 0.13, "DD-r²SCAN": 0.13, "HISS": 0.13, "r²SCAN": 0.13}, "part_of_each_relaxation_energy_from_ions_beyond_the_cell_eV": 0.21, "states": [{"charge": -1, "net_spin_μB": 0, "structure_in_HSE06": "One B lies on a 4-fold site of Si, with 4 N at 1.52 to 1.76 Å. One Hf lies 0.30 Å from a 4-fold site of Si, with 5 N at 1.96 to 2.60 Å. Those two atoms are 2.84 Å apart.", "relaxation_energy_eV": {"HSE06": 1.1, "DD-r²SCAN": 1.19, "HISS": 1.16, "r²SCAN": 1.14}, "phonon_energy_meV": {"HSE06": 39, "DD-r²SCAN": 40, "HISS": 40, "r²SCAN": 39}, "Huang_Rhys_factor": {"HSE06": 24.0, "DD-r²SCAN": 26.0, "HISS": 25.0, "r²SCAN": 25.0}}, {"charge": -2, "net_spin_μB": 1, "structure_in_HSE06": "One B lies on a 4-fold site of Si, with 4 N at 1.49 to 1.75 Å. One Hf lies 0.40 Å from a 4-fold site of Si, with 5 N at 2.01 to 2.55 Å. Those two atoms are 2.83 Å apart.", "relaxation_energy_eV": {"HSE06": 0.85, "DD-r²SCAN": 0.93, "HISS": 0.91, "r²SCAN": 0.86}, "phonon_energy_meV": {"HSE06": 36, "DD-r²SCAN": 37, "HISS": 37, "r²SCAN": 36}, "Huang_Rhys_factor": {"HSE06": 20.0, "DD-r²SCAN": 21.0, "HISS": 21.0, "r²SCAN": 20.0}}], "electron_capture": {"reaction": "B_Si–Hf_Si(-1) + e⁻ → B_Si–Hf_Si(-2)", "centre": "repulsive", "energy_released_eV": {"HSE06": 0.62, "DD-r²SCAN": 1.24, "HISS": 0.87, "r²SCAN": 0.5}, "barrier_on_the_curves_eV": {"HSE06": 0.02, "DD-r²SCAN": 0.04, "HISS": 0.0, "r²SCAN": 0.05}, "Marcus's_barrier_eV": {"HSE06": 0.03, "DD-r²SCAN": 0.01, "HISS": 0.01, "r²SCAN": 0.06}, "emitted_light_eV": {"DD-r²SCAN": 0.3}, "absorbed_light_that_frees_the_carrier_eV": {"HSE06": 1.72, "DD-r²SCAN": 2.43, "HISS": 2.03, "r²SCAN": 1.63}, "direct_multiphonon_cross_section_at_300_K_cm²": {"HSE06": 3.7e-17, "DD-r²SCAN": 3.4e-17, "HISS": 6.9e-17, "r²SCAN": 1.4e-17}, "its_range_among_the_hybrids_in_decades": 0.3, "in_HSE06": {"coupling_eV_per_u½Å": 0.059, "coupling_taken_at": "B_Si–Hf_Si(-2)", "Sommerfeld_factor_at_300_K": 0.0019, "coefficient_at_300_K_cm³_per_s": 5.2e-10, "cross_section_cm²": {"150 K": 6e-18, "450 K": 8.1e-17}, "its_activation_energy_near_300_K_eV": 0.06}}, "hole_capture": {"reaction": "B_Si–Hf_Si(-2) + h⁺ → B_Si–Hf_Si(-1)", "centre": "attractive", "energy_released_eV": {"HSE06": 5.15, "DD-r²SCAN": 5.71, "HISS": 5.75, "r²SCAN": 4.49}, "barrier_on_the_curves_eV": {"HSE06": "over 2.5", "DD-r²SCAN": "over 2.5", "HISS": "over 2.5", "r²SCAN": "over 2.5"}, "Marcus's_barrier_eV": {"HSE06": "over 2.5", "DD-r²SCAN": "over 2.5", "HISS": "over 2.5", "r²SCAN": "over 2.5"}, "emitted_light_eV": {"HSE06": 4.05, "DD-r²SCAN": 4.53, "HISS": 4.6, "r²SCAN": 3.36}, "its_width_at_0_K_eV": {"HSE06": 0.6, "DD-r²SCAN": 0.62, "HISS": 0.61, "r²SCAN": 0.61}, "absorbed_light_that_frees_the_carrier_eV": {"DD-r²SCAN": 6.65}, "doubts_on_the_cross_section": "In HSE06 the capture releases over three times its relaxation energy, where one vibration gives far too little, and other routes usually take over. An attractive centre often captures much faster through its hydrogen-like states.", "direct_multiphonon_cross_section_at_300_K_cm²": {"HSE06": "under 1e-24", "DD-r²SCAN": "under 1e-24", "HISS": "under 1e-24", "r²SCAN": "under 1e-24"}, "in_HSE06": {"coupling_eV_per_u½Å": 0.013, "coupling_taken_at": "B_Si–Hf_Si(-1)", "Sommerfeld_factor_at_300_K": 41.0}}, "agreement_between_methods": {"the_level_lies": {"in the gap's upper half": "HSE06, DD-r²SCAN, HISS and r²SCAN"}, "the_lower_barrier_on_the_curves_is": {"the electron's": "HSE06, DD-r²SCAN, HISS and r²SCAN"}, "the_electron's_capture_is": {"not inverted": "HSE06, HISS and r²SCAN", "inverted": "DD-r²SCAN"}, "the_hole's_capture_is": {"inverted": "HSE06, DD-r²SCAN, HISS and r²SCAN"}, "range_of_λ_among_the_hybrids_as_percent_of_its_mean": 8}, "atoms_in_HSE06": {"orbital_that_takes_the_carrier": "By Löwdin's projections at x = 0.5 and one k-point, which can make like atoms differ, it has 55% on Hf1 (mostly d), 6% on Si2 (mostly p) and 6% on Si3 (mostly p), and 3% on the half of the atoms that is furthest from the defect.", "bonds_and_near_distances_that_change_most_Å_from_-1_to_-2": ["N7–Hf1 2.061 → 2.144", "Si2–N9 1.733 → 1.791", "Si3–N10 1.733 → 1.791", "N4–Hf1 2.600 → 2.551", "N1–Hf1 1.963 → 2.008", "N6–Si1 1.680 → 1.647"], "columns": "atom | place at x = 0, in Å from the defect's middle | move to x = 1, in Å | moments at x = 0 and 1, in μB | Bader charges likewise", "nearest_atoms": ["B1 | -0.44 1.35 0.00 | 0.00 0.00 0.00 | 0.00 0.01 | 2.25 2.26", "Hf1 | 0.44 -1.35 0.00 | -0.12 -0.03 0.00 | 0.00 0.38 | 2.46 2.17", "N1 | 0.86 0.57 0.00 | -0.03 0.00 0.00 | 0.00 0.01 | -2.14 -2.19", "N2 | -0.58 2.15 1.36 | 0.01 0.01 0.01 | 0.00 0.00 | -2.33 -2.33", "N3 | -0.58 2.15 -1.36 | 0.01 0.01 -0.01 | 0.00 0.00 | -2.33 -2.33", "N4 | -1.70 0.12 0.00 | -0.02 0.04 0.00 | 0.00 0.02 | -2.28 -2.29", "N5 | -0.27 -2.10 -1.71 | 0.06 -0.03 -0.08 | 0.00 0.04 | -2.23 -2.31", "N6 | -0.27 -2.09 1.71 | 0.06 -0.03 0.08 | 0.00 0.04 | -2.23 -2.31", "N7 | 2.30 -2.25 0.00 | -0.03 -0.01 0.00 | 0.00 0.01 | -2.23 -2.27", "Si1 | 0.66 -1.55 3.01 | 0.04 0.01 0.03 | 0.00 0.01 | 3.19 3.20", "Si2 | -1.62 -3.10 -1.52 | 0.05 0.05 0.08 | 0.00 0.11 | 3.19 3.14", "Si3 | -1.62 -3.10 1.52 | 0.05 0.05 -0.08 | 0.00 0.11 | 3.19 3.14", "N8 | -1.51 -3.98 0.00 | -0.01 -0.07 0.00 | 0.00 0.06 | -2.39 -2.44", "N9 | -1.60 -4.05 -2.96 | 0.00 0.01 0.03 | 0.00 0.01 | -2.40 -2.39", "N10 | -1.60 -4.05 2.97 | -0.01 0.01 -0.03 | 0.00 0.01 | -2.40 -2.39"]}, "curves_in_HSE06": {"columns": "x | Q in u½Å | the cell's energy in eV above its own minimum, of B_Si–Hf_Si(-1) | of B_Si–Hf_Si(-2). Brackets mark a point that the curve leaves out, as one charge's electrons are changing their state there or before it, and a dash one that wasn't obtained.", "points": ["-1.71 | -3.77 | 2.599 | –", "-1.25 | -2.76 | 1.399 | –", "-0.82 | -1.81 | 0.600 | (1.828)", "-0.40 | -0.87 | 0.140 | 1.168", "0.00 | 0.00 | 0.000 | 0.642", "0.25 | 0.55 | 0.056 | 0.376", "0.50 | 1.10 | 0.223 | 0.173", "0.75 | 1.66 | 0.503 | 0.045", "1.00 | 2.21 | 0.893 | 0.000", "1.45 | 3.19 | 1.862 | 0.156", "1.87 | 4.12 | 3.094 | 0.617", "2.28 | 5.04 | 4.617 | 1.414", "2.71 | 5.98 | 6.472 | 2.613"]}, "host_crystal": {"primitive_cell_Å": ["0.0000 0.0000 -2.9061", "3.8027 -6.5865 0.0000", "-7.6055 0.0000 0.0000"], "supercell_matrix": [[0, 2, 1], [0, 1, -1], [-4, -1, 0]], "nearest_image_Å": 13.2, "means_over_directions_in_r²SCAN": {"optical_permittivity": 4.02, "static_permittivity": 7.75, "mean_longitudinal_optical_phonon_meV": 130}, "masses_of_one_band_and_valley_in_HSE06": {"electron": {"density_of_states": 0.71, "harmonic_mean": 0.47}, "hole": {"density_of_states": 1.0, "harmonic_mean": 0.96}}}, "notes_on_the_results": {"notes_with_values_in_HSE06_unless_they_name_another_method": ["In the search for starts this pair at -2 lay above its separated parts at every Fermi level, so there it isn't bound, and would last only while they can't move."]}, "run_times": ["HSE06 relaxation and search for lower electronic states in our DFT code, 3 runs (168 atoms): 19 to 27 s each on one H100.", "HSE06 in our DFT code: both charges' relaxations, the points of both curves, and the searches for lower electronic states (168 atoms): 172 s on one H100.", "HSE06 relaxation of the perfect supercell, and band edges in the primitive cell, in our DFT code (168 atoms): 27 s on one H200.", "HSE06 electron–phonon couplings with the band edges in our DFT code (168 atoms): 100 s on one H100.", "DD-r²SCAN in our DFT code: both charges' relaxations, the points of both curves, and the searches for lower electronic states (168 atoms): 173 s on one H100.", "DD-r²SCAN relaxation of the perfect supercell, and band edges in the primitive cell, in our DFT code (168 atoms): 17 s on one H200.", "HISS in our DFT code: both charges' relaxations, the points of both curves, and the searches for lower electronic states (168 atoms): 199 s on one H100.", "HISS relaxation of the perfect supercell, and band edges in the primitive cell, in our DFT code (168 atoms): 37 s on one H200.", "r²SCAN in our DFT code: both charges' relaxations, the points of both curves, and the searches for lower electronic states (168 atoms): 719 s on 32 vCPUs (AMD EPYC 9755).", "r²SCAN relaxation of the perfect supercell, and band edges in the primitive cell, in our DFT code (168 atoms): 12 s on 32 vCPUs (AMD EPYC)."]}